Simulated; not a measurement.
{"formula": "Rb2ZnPd3F12", "space_group": "C2/m", "property": "orbital make-up of the electronic states", "method": {"name": "r²SCAN, with Löwdin's projections of the states", "program": "our DFT code", "known_error": "In our tests on 61 crystals, our DFT code and VASP agreed within 0.05 eV on a centre and 1 point on a share nine times in ten, but another choice of orbitals often changes a share by 10 to 60% of itself, and typically moves a centre by 0.1 eV, or by 0.3 for an early metal's d and 0.7 for a metal's p."}, "notes": ["Our DFT code projects the states on free atoms' orbitals, made orthogonal by Löwdin's method, and our own script averages over energy, so counts and shares are approximate.", "A shell's centre is the mean energy of the middle 80% of its filled states, over all its element's atoms, and its marks are the means around their 10% and 90% points. Its count includes its share of the bonds, so a formally empty shell has one too.", "What a shell has below the lowest energy that is counted, as in the 2s bands of N, O and F, is left out, so its count can be short.", "In our tests against measurement (in arXiv:1505.05245 and arXiv:2007.11150), r²SCAN put the d states of Zn and Cd 1.6 to 3.2 eV too high.", "Energies are from the Fermi level, and states are counted down to −12 eV, or −17 for Rb 4p and Zn 3d. A shell may have gaps between its marks, so its centre is a mean and needn't be a level. Weight in a distant band can pull a mark far out, and the centre too.", "Densities of states are of both spins, and are converged to about 5%, except beside narrow peaks and in dips. Those at the Fermi level are averaged over about 0.1 eV, so beside a steep edge they take in its tail.", "The empty d shell of Rb isn't projected on, though those of Ca, Sr and Ba are. So the other atoms' figures take in part of that weight, and can read up to about a fifth higher than they would beside one of those three.", "The rest of the states lies in shells that aren't named, such as most elements' outer s, or in no orbital, as between the atoms. Most metals' empty p shells aren't projected on, so their neighbours' counts and shares take in part of that weight.", "These states are calculated without spin–orbit coupling, which would split Rb 4p.", "The remaining notes are on the crystal's structure and ground state.", "Without a U, r²SCAN can turn an insulating oxide or halide with moments into a metal.", "r²SCAN can give a metal moments that are too large, or that the real one lacks, and can choose the wrong order."], "caution": "The crystal's structure or ground state is in some doubt; see the notes after the results.", "values": {"filled_shells": {"Rb 4p": {"electrons_per_atom": 6.0, "centre_eV": -10.0, "lower_mark_eV": -10.1, "upper_mark_eV": -9.9}, "Zn 3d": {"electrons_per_atom": 9.9, "centre_eV": -4.71, "lower_mark_eV": -6.5, "upper_mark_eV": -2.7}, "Pd 4d": {"electrons_per_atom": 8.0, "centre_eV": -3.01, "lower_mark_eV": -6.4, "upper_mark_eV": -1.0}, "F 2p": {"electrons_per_atom": 5.6, "centre_eV": -4.51, "lower_mark_eV": -6.5, "upper_mark_eV": -2.4}}, "states_at_the_fermi_level_per_eV_per_atom": 0.055, "mean_states_per_eV_per_atom_in_ranges_from_the_fermi_level": {"−1.5 to 0 eV": 0.31, "−0.3 to 0 eV": 0.16, "0 to 0.3 eV": 0.059, "0 to 1.5 eV": 0.17}, "shares_at_the_fermi_level_percent": {"Pd 4d": 56, "F 2p": 39, "Zn 3d": 1, "the rest": 5}, "states_at_the_fermi_level_per_eV_per_atom_of_its_element": {"Zn 3d": 0.008, "Pd 4d": 0.19, "F 2p": 0.032}}, "structure": {"cell": {"a": 12.749, "b": 7.453, "c": 7.452, "beta": 122.21}, "sites": [["Rb", "4i", 0.3473, 0, 0.6305], ["Zn", "2a", 0, 0, 0], ["Pd", "2c", 0, 0, 0.5], ["Pd", "4e", 0.25, 0.25, 0], ["F", "4i", 0.0618, 0, 0.3137], ["F", "4i", 0.326, 0, 0.0694], ["F", "8j", 0.1242, 0.1941, 0.0825], ["F", "8j", 0.1329, 0.1957, 0.6655]], "relaxed_in": "r²SCAN", "starting_structure": "a calculated one from the Alexandria database"}, "ground_state": {"method": "r²SCAN", "program": "our DFT code", "energy_above_hull_meV_per_atom": 51, "magnetic_order": "antiferromagnetic", "kind_of_order_is_decided_in_this_method": false}, "notes_on_the_results": {"notes": ["Within 1.5 eV of the Fermi level the density of states, per eV and atom and averaged over about 0.1 eV, is highest (1.01) at −1.45 eV. It stays above half of that from −2.12 to −1.27 eV, which reaches beyond those 1.5 eV. Within 1.5 eV of the Fermi level it is lowest (0.028) at +0.85 eV.", "The remaining notes are on the crystal's structure and ground state.", "The crystal's relaxation began in space group R-3m with 18 atoms in the primitive cell, and didn't keep that symmetry.", "The magnetic order is undecided, since the lowest states are too close to rank with confidence.", "Against the structure on which the magnetic orders were first compared, the lowest one's relaxation strains the crystal by up to 3.3% and shifts atoms by up to 0.12 Å."]}, "run_times": {"this_property": ["Our DFT code, r²SCAN single point with density of states (36 atoms, 6×6×6 k-mesh, 10×10×10 k-mesh for the density of states, spin-polarised): 9.6 min on 16 vCPUs (Intel Xeon)."]}}